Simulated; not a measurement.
{"formula": "MgIr2Zn3Ge2", "space_group": "P3m1", "property": "Mössbauer parameters", "of": {"nucleus": "193Ir"}, "method": {"name": "r²SCAN", "program": "dft", "known_error": "These runs use's own PAW data, which differ from the ground state's."}, "notes": ["Spin–orbit coupling is left out, which can move the gradients at and beside Ir. In our tests it moved some heavy elements' by next to nothing, and Bi's in Bi₂Se₃ by over half."], "structure": {"cell": {"a": 4.181, "c": 8.345}, "sites": [["Mg", "1a", 0, 0, 0], ["Ir", "1a", 0, 0, 0.3288], ["Ir", "1b", "1/3", "2/3", 0.8232], ["Zn", "1a", 0, 0, 0.6427], ["Zn", "1b", "1/3", "2/3", 0.1547], ["Zn", "1b", "1/3", "2/3", 0.5056], ["Ge", "1c", "2/3", "1/3", 0.3207], ["Ge", "1c", "2/3", "1/3", 0.8189]], "relaxed_in": "r²SCAN", "starting_structure": "a calculated one from the Open Quantum Materials Database"}, "values": {"sites": {"Ir1": {"isomer_shift_mm_per_s": 0.19, "quadrupole_splitting_mm_per_s": -1.52, "Vzz_1e21_V_per_m2": -9.84, "asymmetry": 0, "Vzz_axis": "along c (towards a neighbouring Zn)"}, "Ir2": {"isomer_shift_mm_per_s": 0.25, "quadrupole_splitting_mm_per_s": -0.77, "Vzz_1e21_V_per_m2": -4.98, "asymmetry": 0, "Vzz_axis": "along c (towards a neighbouring Zn)"}}, "mean_isomer_shift_mm_per_s": 0.22}, "ground_state": {"method": "r²SCAN", "program": "dft", "energy_above_hull_meV_per_atom": 0, "magnetic_order": "none"}, "notes_on_the_results": {"notes": ["The parameters are for atoms at rest. Velocities are for the γ ray of 73 keV. The splitting has the sign of eQVzz, for the ground level's tabulated quadrupole moment Q of +751 mb (Stone, IAEA, INDC(NDS)-0833, 2021). A site's number counts its element's sites in the structure's order.", "By Löwdin's projections in the DFT code, Ir1's d orbitals hold 8.38 electrons, and dxy + dx²−y² − (dxz + dyz)/2 − dz² is −0.12, with z along the axis of Vzz; Ir2's d orbitals hold 8.39 electrons, and dxy + dx²−y² − (dxz + dyz)/2 − dz² is −0.07, with z along the axis of Vzz. These counts move charge from anions to cations, so they compare only between sites with like neighbours, and to about 0.03 electron. A positive imbalance makes Vzz more positive, but uneven p orbitals, which aren't counted, often outweigh it.", "The isomer shift is against Ir metal, from the density at the nucleus by a straight line that is fitted to the measured shifts of 7 sites. So few sites make the known error itself unsure, and five of them are complex ions, which we calculated in salts of our own choice."]}, "run_times": {"this_property": ["r²SCAN single point with electric field gradients (8 atoms, 4,000 k-points): 4.2 min on 4 vCPUs (Intel Xeon).", "r²SCAN single point with electric field gradients on a coarser k-mesh as a check (8 atoms, 1,800 k-points): 2.3 min on 4 vCPUs (Intel Xeon).", "r²SCAN single point (8 atoms, 882 k-points): 54 s on 4 vCPUs (AMD EPYC).", "Together these used 30 vCPU-minutes."]}}